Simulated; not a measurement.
{"material": "amorphous Al₀.₈Si₀.₂O₁.₃₇N₀.₁₅ on GaN", "family": "amorphous insulators on GaN and silicon carbide", "design": {"channel": "GaN", "host": "Al", "guest": "Si", "share": 0.2, "nitrogen": 0.1}, "what": "one cell of amorphous Al₀.₈Si₀.₂O₁.₃₇N₀.₁₅", "formula": "Al40N8O68Si10", "method": "Quenched from the melt with the learned potential PET-MAD, which also gave the vibrations, and relaxed with its cell in r²SCAN (our DFT code). The gap with vibrations is from one snapshot, so its difference from the gap at rest is noisy. A gap is at Γ. It passes over one filled level for every 20 anions, and up to as many empty ones that are spread over fewer than ten atoms. Our DFT code is version 0.2.0, and VASP is version 6.6.1, in our patched build r10. PET-MAD gives forces in two ways, as the gradient of its energy and by a quicker direct prediction, which needn't agree with it. This cell was quenched with the gradient, and the glasses in the method's own check against measurements with the direct forces. The optical permittivity is from r²SCAN in VASP.", "check_against_measurements": {"summary": "Barriers for holes were compared with 18 photoemission values from three groups, mostly of simple oxides on GaN. A change of insulator within one group's values was 0.63 eV off, against 1.03 eV for predicting no change, but among the metal oxides alone it was hardly better than predicting no change. Barriers for electrons failed the same check (1.6 eV off, no better than no change), and oxynitrides, the interface's own dipole and the other properties are unchecked.", "properties": {"barrier for holes": {"bar": "missed, with an error in a change of 0.63 eV, where 0.5 was allowed and predicting no change gives 1.03", "least_change_taken_as_resolved": "0.65 eV"}}, "failed": {"barrier for electrons": "an error in a change of 1.63 eV, against a bar of 0.50 and 1.60 for predicting no change"}}, "known_limit": "Against 12 measured cases on GaN and SiC, ten of this method's conduction edges were within about 0.8 eV, as often high as low. MgO's was about 3 eV too low, and that of an oxide of Al and Ti 1.5 eV too high. So a change in the barrier for electrons between insulators was no better than predicting none.", "caveats": ["By our own rule, a cell is partly crystallised if its cations' strongest Bragg peak is over half a perfect crystal's. Glassy ones have 0.15 to 0.4 of it, and some lie between.", "The hybrid's gaps of these glasses can miss those of real films by about 2 eV either way. Silica's is 9.9 eV against a measured 8.9 (Afanas'ev and Stesmans, 2000), and MgO's barriers on GaN are 2.3 eV for holes and 0.1 for electrons, against a measured 1.2 and 2.8 (Supardan and colleagues, 2019)."], "quench_ps": 14.1, "partly_crystallised": false, "density_g_cm3": 2.772, "optical_permittivity_zz": 2.709, "gap_ev": {"r2scan": 4.138, "hse06": 5.14, "dielectric_dependent_pbe0": 7.04, "dielectric_dependent_pbe0_with_vibrations": 6.835}, "cations": {"Al": {"anions_around": 4.325, "median_bond_angstrom": 1.815}, "Si": {"anions_around": 3.9, "median_bond_angstrom": 1.626}}, "largest_force_left_ev_angstrom": 0.036, "structure_from_learned_potential": {"lattice_angstrom": [[11.547, 0.0, 0.0], [0.0, 11.547, 0.0], [0.0, 0.0, 11.547]], "sites_fractional": [["Si", 0.8988, 0.3177, 0.5711], ["O", 0.061, 0.1762, 0.2771], ["N", 0.4575, 0.1195, 0.5992], ["O", 0.4798, 0.6572, 0.56], ["O", 0.8744, 0.5911, 0.2115], ["O", 0.4771, 0.5696, 0.326], ["O", 0.6888, 0.5946, 0.4515], ["Al", 0.9925, 0.9864, 0.7734], ["O", 0.598, 0.5493, 0.0979], ["O", 0.1713, 0.4101, 0.6721], ["O", 0.3095, 0.4117, 0.3365], ["N", 0.4841, 0.7416, 0.7834], ["O", 0.4631, 0.8885, 0.9504], ["O", 0.4077, 0.9887, 0.352], ["Al", 0.5075, 0.7359, 0.9424], ["O", 0.6351, 0.5296, 0.7215], ["Al", 0.7073, 0.8814, 0.0702], ["Al", 0.389, 0.0094, 0.507], ["Si", 0.9294, 0.1147, 0.2538], ["Si", 0.876, 0.507, 0.0978], ["O", 0.4298, 0.225, 0.3919], ["Al", 0.1269, 0.8984, 0.0173], ["Al", 0.5637, 0.4792, 0.2277], ["Al", 0.5356, 0.834, 0.6623], ["Al", 0.6766, 0.3912, 0.6866], ["Si", 0.7898, 0.7077, 0.9723], ["Al", 0.5133, 0.2654, 0.5764], ["O", 0.4309, 0.4061, 0.9173], ["O", 0.0601, 0.5908, 0.7451], ["Al", 0.1309, 0.7227, 0.7298], ["Al", 0.2955, 0.4724, 0.6158], ["Al", 0.6049, 0.0709, 0.1322], ["O", 0.2066, 0.3952, 0.1145], ["O", 0.4256, 0.8661, 0.5557], ["Si", 0.8759, 0.7334, 0.2205], ["Si", 0.7481, 0.2896, 0.0199], ["Al", 0.9112, 0.2708, 0.811], ["O", 0.2311, 0.597, 0.2239], ["O", 0.3366, 0.7386, 0.3807], ["O", 0.0299, 0.8289, 0.757], ["Al", 0.161, 0.1468, 0.1556], ["O", 0.4492, 0.0517, 0.1244], ["Al", 0.6869, 0.9004, 0.3537], ["N", 0.8151, 0.7916, 0.3574], ["Si", 0.1053, 0.4658, 0.78], ["O", 0.0845, 0.0223, 0.6575], ["Al", 0.978, 0.1206, 0.9773], ["N", 0.0125, 0.2377, 0.5407], ["O", 0.0979, 0.2179, 0.027], ["O", 0.7045, 0.9892, 0.4745], ["Al", 0.3116, 0.5769, 0.8701], ["Al", 0.5147, 0.2935, 0.8648], ["O", 0.0322, 0.8631, 0.4745], ["Al", 0.1192, 0.4874, 0.206], ["Al", 0.1386, 0.9167, 0.5626], ["O", 0.4678, 0.1375, 0.8487], ["O", 0.1926, 0.478, 0.8958], ["O", 0.0716, 0.4155, 0.3248], ["O", 0.5519, 0.3056, 0.7211], ["Al", 0.429, 0.1214, 0.2729], ["O", 0.5635, 0.7985, 0.3521], ["O", 0.8302, 0.5751, 0.985], ["Al", 0.5087, 0.6036, 0.7044], ["Al", 0.3221, 0.3474, 0.1943], ["O", 0.8594, 0.2369, 0.9525], ["O", 0.93, 0.086, 0.1186], ["O", 0.3649, 0.8234, 0.1625], ["O", 0.9743, 0.1355, 0.8164], ["Al", 0.0704, 0.2854, 0.3974], ["Al", 0.1095, 0.3739, 0.9946], ["O", 0.5819, 0.1382, 0.2713], ["O", 0.6503, 0.7552, 0.991], ["O", 0.8044, 0.3891, 0.1014], ["O", 0.6344, 0.356, 0.5381], ["O", 0.1471, 0.7559, 0.0598], ["Al", 0.4192, 0.8422, 0.3063], ["O", 0.2093, 0.7847, 0.6087], ["O", 0.651, 0.0041, 0.9905], ["Al", 0.6933, 0.2441, 0.2672], ["O", 0.0212, 0.3743, 0.8527], ["Al", 0.3419, 0.8436, 0.8348], ["O", 0.8173, 0.7513, 0.8469], ["O", 0.0032, 0.785, 0.2582], ["Al", 0.7134, 0.4382, 0.4341], ["O", 0.6726, 0.7986, 0.5893], ["O", 0.6936, 0.1996, 0.1115], ["O", 0.8855, 0.6994, 0.6002], ["Si", 0.3817, 0.1048, 0.7248], ["O", 0.9267, 0.9959, 0.3261], ["Al", 0.3198, 0.5783, 0.3537], ["O", 0.2777, 0.5764, 0.5057], ["O", 0.611, 0.9564, 0.7326], ["Al", 0.8864, 0.7852, 0.7203], ["N", 0.8251, 0.3266, 0.6955], ["O", 0.2977, 0.1989, 0.2109], ["Al", 0.3361, 0.7306, 0.5346], ["O", 0.8531, 0.9398, 0.6988], ["O", 0.4516, 0.3999, 0.151], ["N", 0.3886, 0.6331, 0.0007], ["O", 0.2357, 0.0249, 0.5133], ["O", 0.0193, 0.973, 0.9372], ["O", 0.8556, 0.4069, 0.4758], ["O", 0.2095, 0.2507, 0.464], ["O", 0.2604, 0.1734, 0.7136], ["Al", 0.3475, 0.95, 0.0664], ["Al", 0.5524, 0.6598, 0.4238], ["O", 0.3707, 0.5354, 0.7312], ["Al", 0.4752, 0.4956, 0.03], ["Al", 0.5497, 0.9974, 0.8696], ["O", 0.3726, 0.9662, 0.751], ["Al", 0.7761, 0.7103, 0.5051], ["O", 0.2496, 0.7153, 0.8236], ["N", 0.8337, 0.7884, 0.0906], ["O", 0.0154, 0.4743, 0.0847], ["Si", 0.953, 0.8653, 0.3649], ["O", 0.2588, 0.9178, 0.9413], ["O", 0.6702, 0.9444, 0.203], ["Si", 0.3308, 0.31, 0.4334], ["N", 0.6602, 0.3889, 0.3009], ["Al", 0.2759, 0.7006, 0.1104], ["Al", 0.7236, 0.9488, 0.6184], ["O", 0.6505, 0.3185, 0.9277], ["O", 0.3867, 0.3665, 0.5509], ["Al", 0.155, 0.1509, 0.5978], ["O", 0.8328, 0.1987, 0.3039], ["O", 0.1961, 0.0028, 0.1218]]}, "structure_after_r2scan": {"lattice_angstrom": [[11.63, 0.046, -0.14], [0.046, 11.401, -0.025], [-0.14, -0.025, 11.568]], "sites_fractional": [["Si", 0.899, 0.3169, 0.5682], ["O", 0.062, 0.1762, 0.2751], ["N", 0.4529, 0.1218, 0.6012], ["O", 0.4798, 0.6587, 0.5602], ["O", 0.8696, 0.5857, 0.2146], ["O", 0.4757, 0.57, 0.3272], ["O", 0.6864, 0.5954, 0.4508], ["Al", 0.9933, 0.9875, 0.7721], ["O", 0.5985, 0.5517, 0.1045], ["O", 0.1717, 0.4102, 0.6719], ["O", 0.3103, 0.4132, 0.3347], ["N", 0.4854, 0.7429, 0.7841], ["O", 0.4611, 0.8851, 0.9564], ["O", 0.4036, 0.9916, 0.3532], ["Al", 0.5095, 0.734, 0.944], ["O", 0.6363, 0.5314, 0.7216], ["Al", 0.7075, 0.8811, 0.0685], ["Al", 0.3841, 0.0122, 0.507], ["Si", 0.9324, 0.112, 0.2514], ["Si", 0.8754, 0.5031, 0.0999], ["O", 0.4315, 0.2259, 0.3938], ["Al", 0.1288, 0.8984, 0.0128], ["Al", 0.5625, 0.4793, 0.231], ["Al", 0.5364, 0.8357, 0.6635], ["Al", 0.6774, 0.3921, 0.6833], ["Si", 0.7929, 0.7055, 0.9729], ["Al", 0.5114, 0.2662, 0.5741], ["O", 0.4308, 0.4179, 0.9115], ["O", 0.0599, 0.5918, 0.7448], ["Al", 0.1357, 0.7213, 0.7318], ["Al", 0.2922, 0.4735, 0.6135], ["Al", 0.6009, 0.0696, 0.1301], ["O", 0.2064, 0.398, 0.1132], ["O", 0.4232, 0.8694, 0.5595], ["Si", 0.8727, 0.7292, 0.2238], ["Si", 0.7465, 0.2872, 0.0212], ["Al", 0.9088, 0.2725, 0.8106], ["O", 0.2332, 0.5991, 0.2224], ["O", 0.3371, 0.7421, 0.3822], ["O", 0.0342, 0.8288, 0.755], ["Al", 0.161, 0.1477, 0.1555], ["O", 0.4463, 0.0535, 0.1241], ["Al", 0.6856, 0.9023, 0.3535], ["N", 0.814, 0.7913, 0.3584], ["Si", 0.1059, 0.4652, 0.7794], ["O", 0.0836, 0.0249, 0.6581], ["Al", 0.976, 0.1199, 0.976], ["N", 0.0145, 0.2399, 0.5381], ["O", 0.0944, 0.219, 0.0278], ["O", 0.7067, 0.9913, 0.4755], ["Al", 0.3202, 0.5646, 0.8708], ["Al", 0.5154, 0.3007, 0.8619], ["O", 0.0296, 0.8578, 0.481], ["Al", 0.1203, 0.4906, 0.2052], ["Al", 0.1367, 0.9165, 0.566], ["O", 0.4671, 0.1466, 0.8501], ["O", 0.1945, 0.4741, 0.8952], ["O", 0.0734, 0.4185, 0.3228], ["O", 0.5556, 0.3067, 0.7198], ["Al", 0.4299, 0.1226, 0.2727], ["O", 0.5615, 0.8017, 0.3533], ["O", 0.8253, 0.5687, 0.9863], ["Al", 0.5085, 0.6035, 0.7039], ["Al", 0.3228, 0.3498, 0.1928], ["O", 0.8521, 0.234, 0.9476], ["O", 0.9289, 0.0848, 0.1159], ["O", 0.3636, 0.8243, 0.1629], ["O", 0.9746, 0.1375, 0.816], ["Al", 0.0706, 0.2876, 0.3953], ["Al", 0.108, 0.3753, 0.9939], ["O", 0.5819, 0.1373, 0.2706], ["O", 0.6544, 0.7539, 0.9841], ["O", 0.8098, 0.3814, 0.1057], ["O", 0.6318, 0.3565, 0.5359], ["O", 0.1481, 0.7553, 0.0569], ["Al", 0.4171, 0.8444, 0.3061], ["O", 0.2129, 0.7863, 0.6133], ["O", 0.6446, 0.0029, 0.9892], ["Al", 0.6956, 0.2403, 0.2665], ["O", 0.0197, 0.3764, 0.851], ["Al", 0.3443, 0.8395, 0.8356], ["O", 0.8287, 0.7488, 0.8508], ["O", 0.0015, 0.7732, 0.2653], ["Al", 0.7108, 0.4378, 0.4336], ["O", 0.6706, 0.7993, 0.5885], ["O", 0.693, 0.196, 0.1111], ["O", 0.8823, 0.6951, 0.6029], ["Si", 0.3827, 0.1092, 0.7269], ["O", 0.9362, 0.9917, 0.3229], ["Al", 0.32, 0.5809, 0.3536], ["O", 0.2764, 0.5789, 0.5036], ["O", 0.6134, 0.9585, 0.7328], ["Al", 0.8909, 0.7819, 0.7227], ["N", 0.8246, 0.3244, 0.6904], ["O", 0.2972, 0.2005, 0.2118], ["Al", 0.3359, 0.733, 0.536], ["O", 0.854, 0.9382, 0.7003], ["O", 0.4515, 0.3989, 0.149], ["N", 0.391, 0.6341, 0.0018], ["O", 0.2318, 0.0242, 0.5145], ["O", 0.0181, 0.9717, 0.935], ["O", 0.8534, 0.4073, 0.4738], ["O", 0.2102, 0.2517, 0.4618], ["O", 0.2588, 0.1727, 0.7153], ["Al", 0.3471, 0.9497, 0.0638], ["Al", 0.5503, 0.6626, 0.4258], ["O", 0.3724, 0.5347, 0.7272], ["Al", 0.4783, 0.4978, 0.0328], ["Al", 0.5406, 0.9956, 0.8661], ["O", 0.3886, 0.9692, 0.7635], ["Al", 0.7745, 0.7108, 0.5056], ["O", 0.255, 0.7088, 0.8242], ["N", 0.8329, 0.7859, 0.0938], ["O", 0.0146, 0.4762, 0.0842], ["Si", 0.9537, 0.8602, 0.3677], ["O", 0.2578, 0.9176, 0.9362], ["O", 0.6692, 0.942, 0.2015], ["Si", 0.33, 0.3104, 0.4317], ["N", 0.6611, 0.3863, 0.2997], ["Al", 0.2776, 0.7002, 0.1075], ["Al", 0.7233, 0.9496, 0.6202], ["O", 0.6456, 0.3271, 0.9349], ["O", 0.3852, 0.3683, 0.5501], ["Al", 0.1541, 0.152, 0.597], ["O", 0.835, 0.1938, 0.3034], ["O", 0.197, 0.0035, 0.1177]]}, "run_times": ["r²SCAN and HSE06 on the channel's crystal in our DFT code (4 atoms): 11 s on 16 vCPUs (Intel Xeon).", "melt and quench of the insulator on the channel with PET-MAD, 10 runs (303 atoms): 729 to 2,901 s each on 16 vCPUs (AMD EPYC, Intel Xeon).", "r²SCAN relaxation of the stack in our DFT code, 10 runs (393 atoms): 311 to 972 s each on 16 vCPUs (AMD EPYC, Intel Xeon).", "melt, quench and vibrations of the glass with PET-MAD, on its energy's gradient, 6 runs (126 atoms): 3,563 to 4,155 s each on 4 vCPUs (AMD EPYC).", "r²SCAN relaxation of the glass in our DFT code, 6 runs (126 atoms): 113 to 587 s each on 16 vCPUs (AMD EPYC, Intel Xeon).", "levels of the glass in our DFT code, once with HSE06 and twice with dielectric-dependent PBE0, 6 runs (126 atoms): 143 to 424 s each on 16 vCPUs (AMD EPYC, Intel Xeon)."]}